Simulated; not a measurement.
{"material": "amorphous Ta₃₄Hf₂₉Y₂₄Ti₁₃ oxide", "family": "amorphous high-κ oxides", "design": {"base": "Ta", "second": "Ti", "second_percent": 13, "third": "Y", "third_percent": 24, "fourth": "Hf", "fourth_percent": 29, "nitrogen": 0}, "nominal_atomic_percent": {"Hf": 9.51, "O": 67.21, "Ta": 11.15, "Ti": 4.26, "Y": 7.87}, "method": "One cell of this glass, which learned potentials quenched from the melt and DFT then relaxed. One cell's values scatter about the glass's. Springs kept the hot anions from pairing. So fast a quench leaves more disorder than a real glass has, and the composition may really crystallise or unmix. VASP then calculated the cells in r²SCAN+rVV10 at one k-point, without spin. A cell counts as relaxed if no force is over 0.15 eV/Å. A learned potential proposes how the ions follow a strain or a field, and directions in which it slides are pinned. That can leave one cell's modulus a fifth too high. The moduli are Voigt's averages, an upper bound. Neighbours are counted within 1.32 times the cation's usual distance to its three nearest anions, and their means are over the cations. The mean bond length averages each kind of bond's median. The formation energy is from the elements' crystals and molecules, whose runs had their own cutoff and k-meshes, with no correction. The electrons' responses are plain r²SCAN's. The spectrum is of independent electrons on a finer mesh, with the empty bands raised by HSE06's shift. Tauc's line is fitted where α is 30,000 to 200,000 per cm, and no gap is given where it ends well below the cells' lowest transitions. The index is at 633 nm, from ε∞ in a finite field, with that spectrum's dispersion.", "check_against_measurements": {"summary": "Against measurements on dense films and bulk glasses of oxides and oxynitrides, this method's mean error, and its root-mean-square error in a change, were: density 1% low and 5% (45 cases); Young's modulus 18% low and 21% (29 cases); index 1% high and 3% (34 cases); dielectric constant κ 3% low and 37% (76 cases); Tauc gap 13% low and 23% (31 cases, and 1 with no value). Over amorphous materials of all sorts, they were 1% high and 2% for 50 bond lengths, and 1% high and 13% for 53 coordination numbers. No formation energy or thermal conductivity was compared.", "properties": {"density": {"bar": "met", "least_change_taken_as_resolved": "12%"}, "Young's modulus": {"bar": "missed, with an error in a change of 21% (23% among films), against a bar of 11% and 64% for predicting no change", "least_change_taken_as_resolved": "26%"}, "refractive index": {"bar": "missed, with an error in a change of 4.1% among films, against a bar of 3.5% and 19% for predicting no change", "least_change_taken_as_resolved": "7%"}, "dielectric constant κ": {"bar": "missed, with an error in a change of 37% (45% among films), against a bar of 15% and 90% for predicting no change", "least_change_taken_as_resolved": "57%"}, "Tauc gap": {"bar": "missed, with an error in a change of 23%, against a bar of 9% and 39% for predicting no change", "least_change_taken_as_resolved": "26%"}, "mean bond length": {"bar": "missed, with an error in a change of 2.7% among films, against a bar of 2% and 22% for predicting no change", "least_change_taken_as_resolved": "4%"}, "mean coordination number": {"bar": "missed, with an error in a change of 13% (15% among films), against a bar of 10% and 69% for predicting no change", "least_change_taken_as_resolved": "17%"}}}, "atoms_in_the_cell": {"Hf": 10, "O": 70, "Ta": 12, "Ti": 4, "Y": 8}, "density_g_per_cm3": 7.332, "youngs_modulus_gpa": 94.976, "mean_coordination": 6.206, "mean_bond_length_angstrom": 2.101, "formation_energy_ev_per_atom": -3.434, "bulk_modulus_gpa": 95.082, "shear_modulus_gpa": 35.611, "failures": [], "structure_from_the_learned_potential": {"cubic_cell_side_angstrom": 11.122, "positions_angstrom": {"Hf": [[1.812, 8.244, 5.872], [4.892, 7.469, 5.004], [2.192, 6.892, 10.415], [0.637, 10.316, 11.012], [2.947, 8.001, 2.125], [2.052, 4.892, 5.172], [4.391, 10.452, 3.743], [6.69, 4.588, 6.254], [10.121, 6.103, 5.808], [8.74, 9.311, 0.148]], "O": [[0.225, 1.176, 0.286], [3.262, 2.525, 9.244], [2.524, 10.582, 9.865], [2.513, 0.349, 3.498], [5.821, 0.358, 2.646], [9.123, 7.782, 4.951], [1.47, 3.492, 0.519], [7.172, 6.463, 2.282], [5.063, 0.185, 11.113], [0.79, 6.58, 4.603], [3.126, 6.63, 5.711], [4.597, 9.301, 9.24], [4.074, 4.547, 1.199], [4.745, 0.754, 5.092], [7.811, 10.365, 5.621], [8.039, 9.103, 2.2], [9.836, 9.617, 6.956], [4.699, 6.924, 2.814], [5.124, 2.864, 6.969], [3.11, 0.768, 7.481], [9.957, 5.355, 3.584], [0.239, 2.969, 9.106], [10.223, 4.347, 0.967], [5.529, 0.13, 7.838], [8.846, 7.026, 7.434], [0.947, 8.032, 2.719], [6.259, 3.142, 4.873], [0.246, 1.865, 3.528], [10.396, 9.821, 1.282], [3.74, 7.788, 0.115], [0.294, 0.957, 6.326], [1.457, 4.558, 3.199], [0.404, 7.104, 6.952], [3.966, 4.463, 4.489], [7.529, 9.128, 8.37], [0.155, 4.273, 5.827], [8.296, 0.626, 7.793], [1.866, 6.336, 1.248], [7.65, 10.829, 10.597], [3.21, 7.068, 8.613], [10.054, 11.006, 4.389], [7.682, 5.192, 11.118], [2.426, 2.592, 5.194], [6.258, 2.056, 9.357], [4.806, 4.598, 9.736], [2.275, 4.998, 9.761], [6.671, 8.228, 0.186], [4.412, 2.498, 2.979], [5.423, 5.795, 7.376], [7.403, 4.535, 8.522], [6.155, 5.87, 4.828], [0.899, 9.685, 4.821], [5.878, 8.988, 3.932], [2.307, 9.718, 1.076], [8.0, 3.951, 2.73], [1.656, 9.347, 7.638], [0.862, 8.257, 10.243], [6.345, 2.889, 0.745], [8.606, 4.725, 5.854], [9.085, 7.65, 10.179], [3.248, 8.693, 4.017], [8.933, 2.759, 10.388], [8.71, 1.876, 5.637], [3.832, 9.144, 6.328], [6.331, 8.016, 6.324], [10.177, 10.104, 9.851], [3.439, 1.961, 0.739], [2.664, 4.39, 7.135], [4.642, 9.369, 1.775], [9.946, 6.927, 1.769]], "Ta": [[3.837, 5.374, 8.251], [8.056, 8.592, 6.393], [5.231, 1.547, 1.362], [7.283, 3.525, 10.102], [10.883, 2.881, 10.853], [3.38, 10.07, 7.913], [9.602, 0.247, 6.222], [0.434, 6.186, 2.635], [8.724, 5.331, 1.724], [3.279, 3.73, 10.896], [6.373, 8.2, 2.068], [3.931, 9.798, 10.966]], "Ti": [[7.153, 10.851, 8.88], [4.287, 2.67, 4.878], [0.928, 0.434, 4.526], [4.702, 1.802, 8.366]], "Y": [[6.673, 1.111, 5.996], [10.54, 8.322, 8.57], [5.62, 4.753, 2.92], [7.346, 6.859, 9.332], [10.106, 9.06, 3.309], [1.579, 2.474, 7.45], [9.718, 3.278, 4.317], [2.095, 2.522, 2.532]]}}, "structure_relaxed_by_dft": {"cubic_cell_side_angstrom": 11.063, "positions_angstrom": {"Hf": [[1.796, 8.208, 5.797], [4.884, 7.312, 4.955], [2.21, 6.854, 10.316], [0.628, 10.251, 10.923], [2.906, 7.939, 2.094], [2.057, 4.896, 5.148], [4.288, 10.32, 3.918], [6.719, 4.538, 6.261], [10.059, 6.061, 5.762], [8.676, 9.247, 0.138]], "O": [[0.231, 1.171, 0.233], [3.245, 2.5, 9.221], [2.523, 10.545, 9.793], [2.497, 0.31, 3.509], [5.729, 0.314, 2.789], [9.044, 7.728, 4.923], [1.491, 3.483, 0.528], [7.136, 6.435, 2.247], [5.078, 0.148, 0.057], [0.815, 6.555, 4.569], [3.142, 6.615, 5.841], [4.597, 9.299, 9.156], [4.104, 4.529, 1.196], [4.658, 0.833, 5.109], [7.762, 10.299, 5.554], [7.955, 9.08, 2.184], [9.759, 9.536, 6.91], [4.696, 6.863, 2.781], [5.131, 2.927, 6.952], [3.062, 0.837, 7.437], [9.9, 5.347, 3.583], [0.216, 3.075, 9.053], [10.226, 4.41, 0.949], [5.461, 0.149, 7.753], [8.745, 6.953, 7.377], [0.91, 7.99, 2.667], [6.26, 3.124, 4.846], [0.246, 1.851, 3.459], [10.333, 9.769, 1.259], [3.75, 7.737, 0.107], [0.293, 0.95, 6.277], [1.456, 4.555, 3.179], [0.399, 7.041, 6.913], [3.992, 4.539, 4.499], [7.475, 9.093, 8.324], [0.193, 4.225, 5.81], [8.241, 0.616, 7.744], [1.843, 6.295, 1.192], [7.619, 10.796, 10.549], [3.287, 7.051, 8.58], [9.967, 10.98, 4.34], [7.615, 5.151, 11.06], [2.409, 2.649, 5.107], [6.235, 1.966, 9.318], [4.855, 4.52, 9.664], [2.335, 4.962, 9.677], [6.579, 8.212, 0.164], [4.42, 2.542, 2.999], [5.495, 5.797, 7.377], [7.396, 4.434, 8.452], [6.235, 5.823, 4.807], [0.831, 9.618, 4.762], [5.823, 8.887, 3.94], [2.271, 9.641, 1.045], [7.99, 3.905, 2.719], [1.707, 9.27, 7.56], [0.857, 8.2, 10.155], [6.345, 2.812, 0.785], [8.626, 4.633, 5.838], [8.997, 7.566, 10.128], [3.154, 8.494, 4.014], [8.879, 2.736, 10.388], [8.654, 1.864, 5.603], [3.823, 9.378, 6.088], [6.213, 7.999, 6.322], [10.101, 10.019, 9.773], [3.447, 1.924, 0.78], [2.682, 4.35, 7.086], [4.554, 9.32, 1.825], [9.841, 6.932, 1.779]], "Ta": [[3.869, 5.346, 8.179], [7.963, 8.534, 6.362], [5.222, 1.485, 1.449], [7.22, 3.477, 10.065], [10.829, 2.899, 10.803], [3.397, 10.084, 7.822], [9.538, 0.23, 6.197], [0.415, 6.152, 2.59], [8.663, 5.324, 1.713], [3.293, 3.683, 10.856], [6.283, 8.17, 2.061], [3.917, 9.737, 10.904]], "Ti": [[7.086, 10.818, 8.852], [4.282, 2.705, 4.888], [0.878, 0.421, 4.471], [4.675, 1.828, 8.317]], "Y": [[6.634, 1.098, 5.93], [10.444, 8.217, 8.524], [5.64, 4.684, 2.901], [7.241, 6.802, 9.265], [10.004, 9.019, 3.278], [1.496, 2.526, 7.381], [9.666, 3.234, 4.273], [2.122, 2.529, 2.558]]}}, "run_times": ["melt and quench on the learned potential PET-MAD-S 1.6 (with VASP's single points, to correct its pressure), 6 runs (97 to 104 atoms): 7,096 to 14,790 s each on 4 vCPUs (AMD EPYC).", "r²SCAN+rVV10 relaxation in VASP, 6 runs (97 to 104 atoms): 1,033 to 2,668 s each on 16 vCPUs (AMD EPYC).", "r²SCAN response to a field in VASP, 4 runs (97 to 104 atoms): 2,264 to 2,887 s each on 16 vCPUs (AMD EPYC).", "r²SCAN+rVV10 force constants in VASP, 4 runs (97 to 104 atoms): 624 to 2,436 s each on 16 vCPUs (AMD EPYC, Intel Xeon).", "r²SCAN+rVV10 elastic constants in VASP, 6 runs (97 to 104 atoms): 1,327 to 2,570 s each on 16 vCPUs (AMD EPYC, Intel Xeon).", "HSE06 levels in VASP, 4 runs (97 to 104 atoms): 295 to 676 s each on 16 vCPUs (AMD EPYC).", "r²SCAN optical spectrum in VASP, 4 runs (97 to 104 atoms): 547 to 1,564 s each on 16 vCPUs (AMD EPYC, Intel Xeon)."]}